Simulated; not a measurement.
{"formula": "C4H4N8", "space_group": "P2_1/c", "property": "orbital make-up of the electronic states", "method": {"name": "r²SCAN+rVV10, with Löwdin's projections of the states", "program": "our DFT code", "known_error": "In our tests on 61 crystals, our DFT code and VASP agreed within 0.05 eV on a centre and 1 point on a share nine times in ten, but another choice of orbitals often changes a share by 10 to 60% of itself, and typically moves a centre by 0.1 eV, or by 0.3 for an early metal's d and 0.7 for a metal's p."}, "notes": ["Our DFT code projects the states on free atoms' orbitals, made orthogonal by Löwdin's method, and our own script averages over energy, so counts and shares are approximate.", "A shell's centre is the mean energy of the middle 80% of its filled states, over all its element's atoms, and its marks are the means around their 10% and 90% points. Its count includes its share of the bonds, so a formally empty shell has one too.", "What a shell has below the lowest energy that is counted, as in the 2s bands of N, O and F, is left out, so its count can be short.", "Energies are from the valence-band top, and states are counted down to −12 eV. A shell may have gaps between its marks, so its centre is a mean and needn't be a level. Weight in a distant band can pull a mark far out, and the centre too.", "The shares of the highest filled and the lowest empty state are means over any states that are degenerate with them. Those within 0.3 eV can differ, since a flatter band nearby can outweigh that state.", "The rest of the states lies in shells that aren't named, such as most elements' outer s, or in no orbital, as between the atoms.", "The remaining notes are on the crystal's structure and ground state.", "In a crystal of molecules, the gap in r²SCAN+rVV10 was typically 35 to 45% narrower than by G₀W₀ in our tests."], "values": {"filled_shells": {"C 2p": {"electrons_per_atom": 2.5, "centre_eV": -5.01, "lower_mark_eV": -9.9, "upper_mark_eV": -0.5}, "H 1s": {"electrons_per_atom": 0.7, "centre_eV": -6.51, "lower_mark_eV": -9.6, "upper_mark_eV": -4.4}, "N 2p": {"electrons_per_atom": 3.2, "centre_eV": -4.0, "lower_mark_eV": -9.7, "upper_mark_eV": -0.4}}, "shares_within_0.3_eV_of_the_valence_band_top_percent": {"N 2p": 61, "C 2p": 22, "the rest": 17}, "shares_within_0.3_eV_of_the_conduction_band_bottom_percent": {"N 2p": 77, "C 2p": 21, "the rest": 2}, "shares_of_the_highest_filled_state_percent": {"N 2p": 59, "C 2p": 27, "the rest": 14}, "shares_of_the_lowest_empty_state_percent": {"N 2p": 76, "C 2p": 21, "the rest": 3}}, "structure": {"cell": {"a": 4.894, "b": 6.447, "c": 10.865, "beta": 113.52}, "sites": [["C", "4e", 0.1986, 0.1655, 0.4439], ["C", "4e", 0.2733, 0.6717, 0.1917], ["H", "4e", 0.4121, 0.2089, 0.5201], ["H", "4e", 0.4999, 0.7275, 0.2387], ["N", "4e", 0.0571, 0.7189, 0.5924], ["N", "4e", 0.1129, 0.5336, 0.547], ["N", "4e", 0.1402, -0.0033, 0.3724], ["N", "4e", 0.1612, 0.5001, 0.2142]], "relaxed_in": "r²SCAN+rVV10", "starting_structure": "a measured one from the Crystallography Open Database"}, "ground_state": {"method": "r²SCAN+rVV10", "program": "our DFT code", "energy_above_hull_meV_per_atom": 451, "magnetic_order": "none"}, "notes_on_the_results": {"notes": ["The remaining notes are on the crystal's structure and ground state.", "Its volume ends 7% smaller than in the measured structure from which it began. The calculation leaves out thermal and zero-point expansion."]}, "run_times": {"this_property": ["Our DFT code, r²SCAN+rVV10 single point with density of states (32 atoms, 60 k-points, 648-point k-mesh for the density of states): 32 s on 16 vCPUs (AMD EPYC)."]}}